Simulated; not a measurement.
{"formula": "La4PdN", "space_group": "C2/c", "property": "orbital make-up of the electronic states", "method": {"name": "r²SCAN, with Löwdin's projections of the states", "program": "our DFT code", "known_error": "In our tests on 61 crystals, our DFT code and VASP agreed within 0.05 eV on a centre and 1 point on a share nine times in ten, but another choice of orbitals often changes a share by 10 to 60% of itself, and typically moves a centre by 0.1 eV, or by 0.3 for an early metal's d and 0.7 for a metal's p."}, "notes": ["Our DFT code projects the states on free atoms' orbitals, made orthogonal by Löwdin's method, and our own script averages over energy, so counts and shares are approximate.", "A shell's centre is the mean energy of the middle 80% of its filled states, over all its element's atoms, and its marks are the means around their 10% and 90% points. Its count includes its share of the bonds, so a formally empty shell has one too.", "What a shell has below the lowest energy that is counted, as in the 2s bands of N, O and F, is left out, so its count can be short.", "Energies are from the Fermi level, and states are counted down to −12 eV. A shell may have gaps between its marks, so its centre is a mean and needn't be a level. Weight in a distant band can pull a mark far out, and the centre too.", "Densities of states are of both spins, and are converged to about 5%, except beside narrow peaks and in dips. Those at the Fermi level are averaged over about 0.1 eV, so beside a steep edge they take in its tail.", "The rest of the states lies in shells that aren't named, such as most elements' outer s, or in no orbital, as between the atoms. Most metals' empty p shells aren't projected on, so their neighbours' counts and shares take in part of that weight.", "The d shell of La is wide enough to take in part of the neighbours' states, so its weight in the filled states and at the Fermi level can be too high.", "The f shell of La is empty in the free atom, so its count is mixed in from other states, and its weight in the filled states and at the Fermi level depends much on the projection."], "caution": "The crystal's structure or ground state is in some doubt; see the notes after the results.", "values": {"filled_shells": {"La 5d": {"electrons_per_atom": 2.0, "centre_eV": -1.55, "lower_mark_eV": -3.7, "upper_mark_eV": -0.2}, "La 4f": {"electrons_per_atom": 0.2, "centre_eV": -1.81, "lower_mark_eV": -3.7, "upper_mark_eV": -0.1}, "Pd 4d": {"electrons_per_atom": 9.2, "centre_eV": -3.43, "lower_mark_eV": -3.8, "upper_mark_eV": -3.0}, "N 2p": {"electrons_per_atom": 3.9, "centre_eV": -3.33, "lower_mark_eV": -3.8, "upper_mark_eV": -2.3}}, "states_at_the_fermi_level_per_eV_per_atom": 1.01, "mean_states_per_eV_per_atom_in_ranges_from_the_fermi_level": {"−1.5 to 0 eV": 0.77, "−0.3 to 0 eV": 1.04, "0 to 0.3 eV": 1.03, "0 to 1.5 eV": 1.12}, "shares_at_the_fermi_level_percent": {"La 5d": 74, "La 4f": 7, "Pd 4d": 3, "N 2p": 2, "the rest": 14}, "states_at_the_fermi_level_per_eV_per_atom_of_its_element": {"La 5d": 1.11, "La 4f": 0.11, "Pd 4d": 0.18, "N 2p": 0.12}}, "structure": {"cell": {"a": 8.125, "b": 14.691, "c": 6.507, "beta": 121.35}, "sites": [["La", "8f", 0.1447, 0.1985, 0.1442], ["La", "8f", 0.2316, 0.0468, 0.6941], ["Pd", "4e", 0, 0.6117, 0.25], ["N", "4e", 0, 0.0698, 0.25]], "relaxed_in": "r²SCAN", "starting_structure": "a calculated one from the Alexandria database"}, "ground_state": {"method": "r²SCAN", "program": "our DFT code", "energy_above_hull_meV_per_atom": 103, "magnetic_order": "none", "kind_of_order_is_decided_in_this_method": false}, "notes_on_the_results": {"notes": ["Within 1.5 eV of the Fermi level the density of states, per eV and atom and averaged over about 0.1 eV, is highest (1.57) at the upper end of that range. Within 1.5 eV of the Fermi level it is lowest (0.15) at the lower end of that range.", "The remaining notes are on the crystal's structure and ground state.", "The magnetic order is undecided, since the lowest states are too close to rank with confidence."]}, "run_times": {"this_property": ["Our DFT code, r²SCAN single point with density of states (12 atoms, 6×6×6 k-mesh, 12×12×12 k-mesh for the density of states): 97 s on 16 vCPUs (AMD EPYC)."]}}